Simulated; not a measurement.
{"formula": "SrRhO3", "space_group": "Cmcm", "property": "orbital make-up of the electronic states", "method": {"name": "r²SCAN, with Löwdin's projections of the states", "program": "our DFT code", "known_error": "In our tests on 61 crystals, our DFT code and VASP agreed within 0.05 eV on a centre and 1 point on a share nine times in ten, but another choice of orbitals often changes a share by 10 to 60% of itself, and typically moves a centre by 0.1 eV, or by 0.3 for an early metal's d and 0.7 for a metal's p."}, "notes": ["Our DFT code projects the states on free atoms' orbitals, made orthogonal by Löwdin's method, and our own script averages over energy, so counts and shares are approximate.", "A shell's centre is the mean energy of the middle 80% of its filled states, over all its element's atoms, and its marks are the means around their 10% and 90% points. Its count includes its share of the bonds, so a formally empty shell has one too.", "What a shell has below the lowest energy that is counted, as in the 2s bands of N, O and F, is left out, so its count can be short.", "Energies are from the Fermi level, and states are counted down to −12 eV. A shell may have gaps between its marks, so its centre is a mean and needn't be a level. Weight in a distant band can pull a mark far out, and the centre too.", "Densities of states are of both spins, and are converged to about 5%, except beside narrow peaks and in dips. Those at the Fermi level are averaged over about 0.1 eV, so beside a steep edge they take in its tail.", "The rest of the states lies in shells that aren't named, such as most elements' outer s, or in no orbital, as between the atoms. Most metals' empty p shells aren't projected on, so their neighbours' counts and shares take in part of that weight.", "The empty d shell of Sr is projected on for the shares, and not for the counts.", "The d shell of Sr is wide enough to take in part of the neighbours' states, so its weight at the Fermi level can be too high.", "The remaining notes are on the crystal's structure and ground state.", "Without a U, r²SCAN can turn an insulating oxide or halide with moments into a metal.", "r²SCAN can give a metal moments that are too large, or that the real one lacks, and can choose the wrong order."], "caution": "The crystal's structure or ground state is in some doubt; see the notes after the results.", "values": {"filled_shells": {"Rh 4d": {"electrons_per_atom": 7.0, "centre_eV": -3.42, "lower_mark_eV": -6.2, "upper_mark_eV": -0.6}, "O 2p": {"electrons_per_atom": 5.0, "centre_eV": -3.54, "lower_mark_eV": -5.9, "upper_mark_eV": -1.2}}, "states_at_the_fermi_level_per_eV_per_atom": 0.27, "mean_states_per_eV_per_atom_in_ranges_from_the_fermi_level": {"−1.5 to 0 eV": 0.59, "−0.3 to 0 eV": 0.19, "0 to 0.3 eV": 0.32, "0 to 1.5 eV": 0.13}, "shares_at_the_fermi_level_percent": {"Rh 4d": 52, "O 2p": 44, "Sr 4d": 1, "the rest": 3}, "states_at_the_fermi_level_per_eV_per_atom_of_its_element": {"Sr 4d": 0.016, "Rh 4d": 0.71, "O 2p": 0.2}}, "structure": {"cell": {"a": 3.176, "b": 10.181, "c": 7.479}, "sites": [["Sr", "4c", 0, 0.2495, 0.25], ["Rh", "4a", 0, 0, 0], ["O", "4c", 0, 0.9368, 0.25], ["O", "8f", 0, 0.3788, 0.5457]], "relaxed_in": "r²SCAN", "starting_structure": "a calculated one from the Alexandria database"}, "ground_state": {"method": "r²SCAN", "program": "our DFT code", "energy_above_hull_meV_per_atom": 0, "magnetic_order": "ferromagnetic", "kind_of_order_is_decided_in_this_method": false}, "notes_on_the_results": {"notes": ["Within 1.5 eV of the Fermi level the density of states, per eV and atom and averaged over about 0.1 eV, is highest (0.87) at −0.70 eV. Unaveraged, it is under 0.002, as in a gap or a very light band, from about +0.87 to +1.57 eV.", "The remaining notes are on the crystal's structure and ground state.", "The magnetic order is undecided, since the lowest states are too close to rank with confidence.", "The ground state leaves out spin–orbit coupling, which is strong on Rh, and can change or remove the moments, and with them the order and any gap."]}, "run_times": {"this_property": ["Our DFT code, r²SCAN single point with density of states, 2 runs (10 atoms, 720 k-points, 4,356-point k-mesh for the density of states, spin-polarised): 56 to 71 s each on 16 vCPUs (AMD EPYC).", "Of these, the runs added for the analysis of the shells (methods run: r²SCAN) used 19 vCPU-minutes.", "Of these, the runs added for the analysis of the Fermi level (methods run: r²SCAN) used 15 vCPU-minutes.", "A calculation may also rest on runs that weren't added for it."]}}